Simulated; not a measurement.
{"formula": "Zn4TeSe3", "space_group": "R3m", "property": "point defect", "of": {"defect": "Te vacancy"}, "method": {"name": "DD-RSH-CAM supercell at one k-point, with the atoms held where r²SCAN+rVV10 left them after a search in PBEsol, and corrected for its size", "program": "VASP 6.6.1, with our DFT code for the band gap and the permittivities, and pydefect 0.10.1 for the correction", "known_error": "Seven anion vacancies' levels were 0.2 eV from measured ones on average."}, "notes": ["Charges from +2 to −4 were calculated, in a supercell of 56 atoms whose images lie 10.8 Å apart. There, at one mean-value k-point, away from Γ, VASP relaxed 22 defect structures with PBEsol, and then, with r²SCAN+rVV10, the best at each charge that the defect held. A relaxation stops, often at its first step in the second functional, once it is predicted to gain under 4 meV more in the first or 8 meV in the second, and that gain is counted. One that runs out of steps may have up to 50 meV left. The size correction (after Kumagai and Oba) uses a static permittivity of 9.6 to 9.8 by axis.", "Only the nearest neighbours are listed, so longer bonds may be left out.", "The remaining notes are on the crystal's structure and ground state.", "Without spin–orbit coupling, a narrow gap in r²SCAN+rVV10 of a compound of Sb, Te, Hg or Tl can be too wide as well as too narrow.", "With spin–orbit coupling a gap in r²SCAN+rVV10 is usually too narrow, so it needn't be nearer the real one than the gap without."], "caution": "Some of these results are doubtful; see the notes after them.", "values": {"host_band_gap_eV": 2.0, "stable_charges": [2, 0, -2], "transition_levels": [{"charges": "+2/0", "above_valence_band_eV": 0.32, "below_conduction_band_eV": 1.68}, {"charges": "0/-2", "above_valence_band_eV": 1.88, "below_conduction_band_eV": 0.13}]}, "structure": {"cell": {"a": 4.07, "c": 39.843}, "sites": [["Zn", "3a", 0, 0, 0], ["Zn", "3a", 0, 0, 0.2418], ["Zn", "3a", 0, 0, 0.4943], ["Zn", "3a", 0, 0, 0.7469], ["Te", "3a", 0, 0, 0.3077], ["Se", "3a", 0, 0, 0.061], ["Se", "3a", 0, 0, 0.5557], ["Se", "3a", 0, 0, 0.8083]], "relaxed_in": "r²SCAN+rVV10", "starting_structure": "a calculated one from the Alexandria database"}, "ground_state": {"method": "r²SCAN+rVV10", "program": "our DFT code", "energy_above_hull_meV_per_atom": 23, "magnetic_order": "none"}, "notes_on_the_results": {"notes": ["VASP then ran DD-RSH-CAM on five of the defect's structures and on the perfect cell, with the atoms held. Those are the states that were stable in r²SCAN or might become so, and the hybrid hasn't tested any other charge. The valence-band top is the perfect cell's highest level, moved by r²SCAN's step from its k-point to the true top, and the gap of 2.0 eV is DD-RSH-CAM's by our DFT code. These values leave out spin–orbit coupling, which narrows the ground state's gap by 0.27 eV. DD-RSH-CAM's share of exact exchange falls from 100% at short range to 15% at long range, which is the inverse of the crystal's electronic permittivity, and is half way between at 0.4 Å.", "As the Fermi level rises through the gap, the defect's charge goes from +2 to 0, then −2. (+2/0) lies 0.32 eV above the valence-band top and 1.68 eV below the conduction-band bottom. It takes more than one electron at once (negative U), and there the charge +1 lies 0.47 eV higher. (0/−2) lies 1.88 eV above the valence-band top and 0.13 eV below the conduction-band bottom. It takes more than one electron at once (negative U), and there the charge −1 lies 0.12 eV higher.", "Counting from the valence-band top, the study from r²SCAN+rVV10's energies, in HSE06's gap of 1.5 eV, has (+2/0) at 0.10 eV; (0/−2) at 1.31 eV. That puts (+2/0) 1.42 eV and (0/−2) 0.21 eV below HSE06's conduction-band bottom.", "At a charge of +2, its 4 nearest Zn (at first 2.56 to 2.63 Å away) move about 0.45 Å outwards. At a charge of 0, its 4 nearest Zn (at first 2.56 to 2.63 Å away) move by up to 0.5 Å outwards and 0.7 Å inwards. At a charge of −2, one Zn atom nearby moves 1.7 Å towards the site, and then has 3 Zn at 2.39 to 2.74 Å and 2 Te at 2.91 Å.", "That near the conduction-band bottom, and at so high a charge, (0/−2) may not lie in the gap at all, given the error of the correction for the cell's size."]}, "run_times": {"this_property": ["Our DFT code, r²SCAN DFPT permittivity and Born charges with their ground state (8 atoms, 128 k-points, 432-point k-mesh for the density and further k-points of its own for the field's response): 2.4 min on 4 vCPUs (AMD EPYC).", "Our DFT code, RPA@r²SCAN dielectric matrix at one q-point with its ground state (8 atoms, 4 k-points, 795 empty bands, 150 eV screening cutoff): 13 s on 16 vCPUs (AMD EPYC).", "Our DFT code, DD-RSH-CAM single point (8 atoms, 100 k-points): 63 s on 16 vCPUs (AMD EPYC).", "Our DFT code, r²SCAN single point, 2 runs (8 atoms): 8 s (64 k-points) and 9 s (256 k-points) on 4 vCPUs.", "Our DFT code, r²SCAN single point with band energies, 3 runs (8 atoms): from 7 s (64 k-points, bands at 3 k-points) to 22 s (64 k-points, bands at 48 k-points) on 4 vCPUs, summing to 36 s.", "Our DFT code, HSE06 single point (8 atoms, 100 k-points): 50 s on 16 vCPUs (AMD EPYC).", "Our DFT code, r²SCAN DFPT Γ-point phonons, permittivity and Born charges with their ground state (8 atoms, 128 k-points, 432-point k-mesh for the density and further k-points of its own for the field's response): 63 s on 16 vCPUs (AMD EPYC).", "pydefect, finite-size charge corrections, 28 runs: 2 to 3 s each on 4 vCPUs (AMD EPYC), summing to 65 s.", "Its runs, timed or not, include those on the perfect crystal, and the semilocal search for the defect's structures."]}}